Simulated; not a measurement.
{"formula": "Cs3LiP2O7", "space_group": "C222_1", "property": "band gap", "method": {"name": "HSE06, without phonons or spin–orbit coupling, but for the values that name the coupling", "program": "dft"}, "notes": ["HSE06's band edges were sought on its k-mesh, at points where the ground state's bands lie at or near their edges, and where its own levels pointed to a narrower gap. So a place that symmetry doesn't fix is usually taken from those bands, and is only rough.", "Coordinates of k are in the reciprocal axes of the conventional cell."], "values": {"band_gap_eV": 6.48, "gap_type": "indirect, but nearly direct", "valence_top_at": "near k = (0.32, 0, 0)", "conduction_bottom_at": "Γ", "least_direct_gap_eV": 6.5, "least_direct_gap_at": "Γ", "band_gap_with_spin_orbit_eV": 6.48}, "structure": {"cell": {"a": 6.616, "b": 9.671, "c": 14.606}, "sites": [["Cs", "4a", 0.1326, 0, 0], ["Cs", "8c", 0.1252, 0.3509, 0.1246], ["Li", "4b", 0, 0.001, 0.25], ["P", "8c", 0.1341, 0.2963, 0.8343], ["O", "4b", 0, 0.6407, 0.25], ["O", "8c", 0.0151, 0.3268, 0.9211], ["O", "8c", 0.1615, 0.142, 0.8169], ["O", "8c", 0.168, 0.1227, 0.3289]], "relaxed_in": "r²SCAN", "starting_structure": "a guess, made by putting other elements into another crystal's structure, and relaxing or resizing it with learned potentials"}, "ground_state": {"method": "r²SCAN", "program": "dft", "energy_above_hull_meV_per_atom": 0, "band_gap_eV": 5.5, "magnetic_order": "none"}, "notes_on_the_results": {"notes": ["Spin–orbit coupling doesn't change the gap in r²SCAN on this structure, and so is taken not to change HSE06's."], "on_the_method": {"known_error": "In our tests on 19 crystals other than halides to which it gave over 6 eV, HSE06 missed the measured gap, mostly an edge of absorption, by 0.65 eV on average, and was usually too narrow."}}, "run_times": {"this_property": ["HSE06 single point with band energies (26 atoms, 16 k-points, bands at 4 k-points): 23 s on 16 vCPUs (AMD EPYC).", "r²SCAN+SOC single point with band energies (26 atoms, 24 k-points, with a search for the band edges over many further k-points): 69 s on 16 vCPUs (AMD EPYC).", "Together these used 25 vCPU-minutes.", "Of these, the runs added for a study of the band edges with spin–orbit coupling (methods run: r²SCAN+SOC) used 18 vCPU-minutes.", "A calculation may also rest on runs that weren't added for it."]}}